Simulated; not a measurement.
{"step": "IrCp(CO)2* + O* → IrCp(CO)* + CO2*", "abbreviations": {"Cp": "cyclopentadienyl, C5H5"}, "face": "Ir(111)", "about": "Part of a network of reactions for the thermal atomic layer deposition of Ir on itself. The slab was cut from the crystal at rev-vdW-DF2's lattice (a = 3.859 Å), and is 11.1 Å thick, with its lowest 67% of atoms held. In rev-vdW-DF2's tests of this slab with Cl, CO and an adatom, a finer k-mesh than the energies' moved an energy of adsorption by up to 0.02 eV (1.0%), a wider cell (where the site was the same) by 0.05 eV (2.3%), and more held layers by 0.06 eV (2.9%), where the percentages are of those energies' mean size.", "method": "Plane-wave PAW DFT in our DFT code. rev-vdW-DF2 made the structures and vibrations, from starts that learned potentials proposed, and r²SCAN+rVV10, optB88-vdW and RPBE are single points on those structures. optB88-vdW is close kin to rev-vdW-DF2, so their agreement shows little, and RPBE has no dispersion, so it binds large fragments too weakly. A star marks what is adsorbed. Each fragment is alone in its cell on a clean face, where a film that grows is crowded and rough. Energies are electronic, with no zero-point energy unless they say so. The slab is Ir150, with its lowest 100 atoms held, in a cell of 1.61 nm² by 30 Å, with a dipole correction. Its k-mesh is 2×2 shifted for structures and 3×3 shifted for energies, which are extrapolated from a Gaussian smearing of 0.2 eV. Each energy had a search for lower electronic states. rev-vdW-DF2's also tested for a magnet, and the other methods have spin only where it found one. Wavenumbers are with the slab held still, so by the reduced mass the stretch of a bond to one of its atoms is too low, by up to about half where that atom is much the lighter. Reactants and products are each at their lowest found, and apart, from runs that aren't among those timed here. For a metal complex that any cycle doses, a whole silane, H2, O2, O3 and N2O, that is only among the forms in which it lands from the gas. Atoms count as bonded within 1.22 times the sum of their covalent radii plus 0.1 Å, and hollows of different stacking aren't told apart.", "search": "The learned potential PET-MAD began 36 scans and 80 guesses with the bonds half made, and refined the lowest. Another learned potential climbed from 32 copies of the lowest tops. DFT tried 2 of the lowest paths, and a lower one may exist. Moves between sites and conformers are taken to be faster than the step. One calculator jumped between all these structures, which is the likely cause of any warning on its trajectory's energy.", "known_errors": ["Against 15 barriers of small molecules on Ru, Rh, Ir and NiAl, derived from measurements (three are those of functionals that match molecular beams, one of them RPBE), the mean absolute error was 0.41 eV (46% of the mean size) in rev-vdW-DF2, 0.50 (55%) in r²SCAN+rVV10, 0.35 (39%) in optB88-vdW and 0.16 (18%) in RPBE. On average rev-vdW-DF2 put the 7 from the gas 0.56 eV (77%) too low, the 5 splittings on the surface 0.29 eV (31%) too low and the 3 recombinations 0.28 eV (22%) too high. In rev-vdW-DF2, 29 differences between them of over 0.2 eV (0.87 on average) were 58% off, and 86% had the right sign. So rev-vdW-DF2 missed our pass mark (0.2 eV and 25%, with differences under 50% off and 85% right in sign). RPBE met it. Trends between faces are barely tested. No measured case had a halogen, a precursor or a large ligand, or was on Mo or a silicide.", "In all 26 whole reactions that were checked against tabulated enthalpies (of metal halides, carbonyls and RuO₄), all four methods put the way from the gaseous precursor to the film too far uphill, by a mean 1.6 to 1.9 eV a molecule (47% to 57% of the mean size). Their spread doesn't show this error, and how it's shared among the steps is unknown.", "A random 162 steps were searched again on PET-MAD alone, about three times as hard and from another seed. In rev-vdW-DF2 its top was over 0.1 eV lower (about 14% of a typical barrier) in 24, and that much higher in 11. Only 10 of the lower ones were converged saddles that lead to the products, and those were at most 0.5 eV lower.", "As a test of the program alone, VASP made r²SCAN+rVV10 single points on the same structures for 1099 steps of smaller fragments without spin. Its barriers differed from our DFT code's by a mean 0.004 eV (0.6% of their mean size), and by at most 0.03."], "outcome": "On the lowest proposed path DFT couldn't converge this step's saddle, so the barrier is only an estimate, which may be too high or too low. The top is no stationary point: DFT relaxed it with its reacting coordinates held where PET-MAD's path was highest, and with springs on any other bond within the adsorbate that was about to part. ", "reaction_energy_eV": {"rev-vdW-DF2": 0.45, "r²SCAN+rVV10": 0.57, "optB88-vdW": 0.35, "RPBE": -0.52, "range": "1.09 eV, 231% of their mean size (0.22 eV without RPBE)", "signs": "differ, but only by RPBE's"}, "in_rev-vdW-DF2": {"apart": {"IrCp(CO)2*": "Ir to 3 Ir; C to 1 Ir (×5)", "O*": "O to 3 Ir", "IrCp(CO)*": "Ir to 3 Ir; C to 1 Ir", "CO2*": "no bond to the slab"}, "at_the_top": {"bonds_to_the_slab_Å": {"Ir1–Ir(s)": [2.59, 2.59, 2.72], "C12–Ir(s)": [1.97], "C14–Ir(s)": [1.94], "O16–Ir(s)": [2.07, 2.07]}, "own_bonds_Å": {"Ir1–C2": 2.23, "Ir1–C4": 2.23, "C2–C4": 1.44, "Ir1–C6": 2.25, "C4–C6": 1.44, "Ir1–C8": 2.25, "C6–C8": 1.43, "Ir1–C10": 2.25, "C2–C10": 1.43, "C8–C10": 1.44, "Ir1–C12": 2.08, "C12–O13": 1.18, "C14–O15": 1.17}, "bader_charge_e": -0.53, "bader_charges_e": {"Ir1": 0.37, "C2": -0.07, "C4": -0.1, "C6": -0.06, "C8": -0.06, "C10": -0.07, "C12": 0.81, "O13": -1.09, "C14": 1.07, "O15": -1.12, "O16": -0.74}, "work_function_eV": {"clean": 5.75, "with_it": 5.03}, "d_band_centre_of_the_bonded_atoms_when_clean_eV": -2.13, "largest_move_of_a_slab_atom_Å": 0.21, "wavenumbers_cm-1": "385i 42 54 56 70 95 103 111 138 160 237 273 295 308 324 330 399 422 444 503 505 549 557 586 804 805 820 829 852 902 915 979 995 1040 1042 1098 1241 1327 1333 1390 1407 1799 1885 3120 3144 3155 3158 3168"}}, "notes": ["Whatever has over nine atoms other than H is in a wider cell than the rest. Each energy is taken against its own cell's clean slab."], "doubts": ["Some of these results are doubtful; see the notes after them."], "notes_on_the_results": {"doubts": ["IrCp(CO)2* has a ring that lies on the slab, and holds its Ir by only one carbon, so it's well on the way to splitting.", "The minimum just after the top lies 0.21 eV below the products apart, so the way back from there is that much higher."]}, "run_times": ["a search for a fragment's poses with the learned potential PET-MAD (165 atoms): 2,507 s on 16 vCPUs (AMD EPYC).", "a search for a step's saddles with the learned potential PET-MAD (166 atoms): 7,893 s on 16 vCPUs (AMD EPYC).", "rev-vdW-DF2 search for a saddle and its ends in our DFT code, with the learned potential PET-MAD choosing the steps (166 atoms): 13,975 s on 16 vCPUs (AMD EPYC).", "rev-vdW-DF2 relaxation of a slab in our DFT code (150 atoms): 177 s on 16 vCPUs (AMD EPYC).", "a run of our DFT code that needed more memory, 2 runs (150 to 166 atoms): 260 to 473 s each on 16 vCPUs (AMD EPYC).", "rev-vdW-DF2 single point on a slab in our DFT code, with a search for lower electronic states, 2 runs (150 to 166 atoms): 729 to 962 s each on 32 vCPUs (AMD EPYC).", "r²SCAN+rVV10 single point on a slab in our DFT code, with a search for lower electronic states, 2 runs (150 to 166 atoms): 475 to 1,079 s each on 16 vCPUs (AMD EPYC).", "optB88-vdW single point on a slab in our DFT code, with a search for lower electronic states, 2 runs (150 to 166 atoms): 189 to 194 s each on 16 vCPUs (AMD EPYC).", "RPBE single point on a slab in our DFT code, with a search for lower electronic states, 2 runs (150 to 166 atoms): 123 to 277 s each on 16 vCPUs (AMD EPYC, Intel Xeon).", "rev-vdW-DF2 single point on a slab in our DFT code, with a search for lower electronic states (150 atoms): 111 s on 16 vCPUs (AMD EPYC).", "searches for saddles and their ends with a learned potential, and not DFT (166 atoms): 10 s on one shared H100.", "rev-vdW-DF2 force constants of an adsorbate by finite differences in our DFT code, 3 runs (166 atoms): 2,280 to 3,283 s each on 16 vCPUs (AMD EPYC, Intel Xeon)."]}